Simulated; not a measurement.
{"formula": "MgTiPd14", "space_group": "P4/mmm", "property": "optical response and colour of a metal", "method": {"name": "r²SCAN", "program": "dft", "known_error": "In our tests on 21 metals, its reflectance near 633 nm missed the measured one by 4 percentage points in the median, but by 19 to 28 in copper, TiN and AuAl₂, and in an earlier test by 38 in VN."}, "notes": ["The spectrum is that of independent particles, without local fields or spin–orbit coupling. The free electrons' damping isn't calculated, but taken as 0.1 eV. The transitions between bands are smeared by 0.1 eV, and their lifetimes, which would smooth peaks and dips, are left out.", "A reflectance is a flat surface's at normal incidence, and the colour is that of its mirror reflection in daylight. They and ε are means over polarisations. The film is free-standing and has that mean ε, and the sunlight is AM1.5G. The sphere is far smaller than the wavelength, and a value for a range is a mean over photon energy.", "The lowest plasmon is taken as the first energy at which ε₁ rises through zero with an ε₂ under 2, or under 5 if that zero is sharp. The strongest peak of energy loss can lie far higher."], "values": {"unscreened_plasma_energy_of_free_electrons_eV": 4.21, "least_unscreened_plasma_energy_over_polarisations_eV": 3.76, "polarisation_of_plasmon_and_onset": "across c", "lowest_plasmon_eV": 7.9, "interband_onset_eV": null, "reflectance_percent": {"450 nm": 65, "550 nm": 68, "633 nm": 69, "650 nm": 70}, "permittivity_at_633_nm": {"ε1": -14, "ε2": 27}, "interband_ε2": {"0.5 eV": 91, "0.75 eV": 64, "1 eV": 55, "1.25 eV": 40, "1.5 eV": 38, "2 eV": 26, "3 eV": 12, "5 eV": 5.6}, "plasmonic_quality_−ε1/ε2_at_633_nm": 0.53, "colour_CIELAB": {"L*": 86, "a*": 0, "b*": 2, "C*": 2}, "sunlight_absorbed_by_an_opaque_piece_percent": 30, "daylight_through_a_10_nm_film_percent": 18, "width_of_hyperbolic_range_eV": 0.0, "absorption_of_a_small_sphere_in_water_um2_per_um3": {"400 to 700 nm": 14, "700 to 1350 nm": 3.3}, "mean_interband_ε2_from_800_to_2500_nm": 55}, "structure": {"cell": {"a": 5.538, "c": 7.794}, "sites": [["Mg", "1a", 0, 0, 0], ["Ti", "1c", 0.5, 0.5, 0], ["Pd", "1b", 0, 0, 0.5], ["Pd", "1d", 0.5, 0.5, 0.5], ["Pd", "2e", 0, 0.5, 0.5], ["Pd", "2f", 0, 0.5, 0], ["Pd", "8r", 0.2529, 0.2529, 0.245]], "relaxed_in": "r²SCAN", "starting_structure": "a calculated one from the Alexandria database"}, "ground_state": {"method": "r²SCAN", "program": "dft", "energy_above_hull_meV_per_atom": 23, "magnetic_order": "none"}, "notes_on_the_results": {"notes": ["The free electrons' plasma energy is 4.21 eV (4.4 across c and 3.8 along c). The plasmon is given for light polarised across c, where the crystal conducts best. With the transitions between bands, the lowest plasmon lies at 7.90 eV, where that polarisation's ε₁ rises through zero and ε₂, with the free electrons' part, is 1.7. By axis, the lowest plasmons are: 7.90 eV across c and 7.92 eV (a zero at 0.84 eV is too damped) along c.", "For light polarised across c, the ε₂ of the transitions between bands is already over 1 at 0.3 eV, the lowest energy that is looked at, so no onset is given. A clear window, in which it stays under 1 just above the plasmon, is looked for only where the plasmon lies under 5 eV.", "The absorption of a small sphere of it in water has no strong, clear peak between 0.5 and 5 eV, but rises to 96 μm² per μm³ by 5 eV. The sphere's plasmon needs ε₁ near −3.5 and a small ε₂.", "From 0.84 eV to 0.98 eV, ε₁ is negative for one polarisation and positive for another. But to count as hyperbolic it has to be larger in size than ε₂ in both, and no such range is 0.05 eV wide. Within that stretch it comes nearest at 0.92 eV, where ε is −31 + 61i across c and 1.7 + 61i along c."]}, "run_times": {"this_property": ["r²SCAN single point with independent-particle optics (16 atoms, 256 k-points, 288 bands, k·p interpolation between the k-points): 8.8 min on 4 vCPUs (Intel Xeon)."]}}